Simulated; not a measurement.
{"formula": "CsAuNpTe3", "space_group": "Cmcm", "property": "electric field gradients and quadrupole couplings", "method": {"name": "r²SCAN+rVV10", "program": "dft", "known_error": "These runs use the DFT code's usual PAW data, as the ground state did."}, "notes": ["The gradients are for atoms at rest. Vzz is the tensor's principal value of largest size. A coupling is the size of eQVzz/h, for the isotope's tabulated quadrupole moment Q (Stone, IAEA, INDC(NDS)-0833, 2021). A site's number counts its element's sites in the structure's order.", "Spin–orbit coupling is left out, which can move the gradients at and beside Au, Np and Te. In our tests it moved some heavy elements' by next to nothing, and Bi's in Bi₂Se₃ by over half.", "The gradients are those of the magnetic state, whose order, uneven filling of the orbitals or slight distortion can give a site a gradient or an asymmetry that the structure's symmetry forbids. Where it makes a site's atoms differ, the largest is given. An NQR line leaves out the hyperfine field of that order, which would split it.", "The remaining notes are on the crystal's structure and ground state.", "A partly filled 5f shell has several states in r²SCAN, and a calculation can end in one that is up to 0.1 eV per atom above the lowest, with another gap and another ranking of the magnetic orders.", "The ground state's moments on neptunium are the spins alone, without the orbital moments that spin–orbit coupling brings. The real moments on neptunium, and their order, may be quite different, or they may vanish.", "With moments on an open 5f shell, the gap in r²SCAN+rVV10 was typically one to two thirds of HSE06's in our tests, both without spin–orbit coupling, which may narrow them.", "r²SCAN+rVV10 can choose the wrong magnetic order, or give one to a crystal that really has none."], "caution": "The crystal's structure or ground state is in some doubt; see the notes after the results.", "values": {"sites": {"Cs": {"Vzz_1e21_V_per_m2": 3.85, "asymmetry": 0.37, "isotope": "133Cs", "quadrupole_coupling_size_MHz": 0.32, "highest_NQR_line_MHz": 0.068}, "Au": {"Vzz_1e21_V_per_m2": -5.36, "asymmetry": 0.18, "Vzz_axis": "along c", "isotope": "197Au", "quadrupole_coupling_size_MHz": 70.9, "highest_NQR_line_MHz": 35.7}, "Np": {"Vzz_1e21_V_per_m2": null}, "Te1": {"Vzz_1e21_V_per_m2": 20.6, "asymmetry": 0.64}, "Te2": {"Vzz_1e21_V_per_m2": 25.5, "asymmetry": 0.15}}}, "structure": {"cell": {"a": 4.411, "b": 16.692, "c": 11.406}, "sites": [["Cs", "4c", 0, 0.2502, 0.25], ["Au", "4c", 0, 0.5385, 0.25], ["Np", "4a", 0, 0, 0], ["Te", "4c", 0, 0.9362, 0.25], ["Te", "8f", 0, 0.3747, 0.5464]], "relaxed_in": "r²SCAN+rVV10", "starting_structure": "a calculated one from the Open Quantum Materials Database"}, "ground_state": {"method": "r²SCAN+rVV10", "program": "dft", "energy_above_hull_meV_per_atom": 0, "magnetic_order": "antiferromagnetic", "kind_of_order_is_decided_in_this_method": null}, "notes_on_the_results": {"notes": ["In 10²¹ V/m², Vzz comes out as +8.01 (asymmetry 0.75) at Np. That isn't given as a value, since the f shell may be partly filled, and this calculation can't be relied on for which of its orbitals are filled.", "By Löwdin's projections in the DFT code, Au's d orbitals hold 9.71 electrons, and dxy + dx²−y² − (dxz + dyz)/2 − dz² is +0.05, with z along the axis of Vzz. These counts move charge from anions to cations, so they compare only between sites with like neighbours, and to about 0.03 electron. A positive imbalance makes Vzz more positive, but uneven p orbitals, which aren't counted, often outweigh it.", "The gradient at Au is less sure than the known error says. Those of linear gold(I) were 11 to 38% too small, and those of square-planar gold(III) up to 1.9 mm/s off, most of all where the measured one is near zero.", "The remaining notes are on the crystal's structure and ground state.", "The magnetic order is undecided, since the states that were compared may fill their orbitals differently.", "In rougher runs, whose k-points may differ, another magnetic order lies only 1.3 meV per Np above the one that is given, and has a gap in r²SCAN+rVV10 that is about 0.3 eV narrower.", "The ground state's band edges weren't searched for again with spin–orbit coupling, so its gap with that may be too wide.", "We don't give a verdict on whether the magnetic order is decided, which is in doubt."]}, "run_times": {"this_property": ["r²SCAN+rVV10 single point with electric field gradients (24 atoms, 60 k-points, spin-polarised): 2.4 min on 16 vCPUs (Intel Xeon).", "r²SCAN+rVV10 single point (24 atoms, 60 k-points, spin-polarised): 5.1 min on 16 vCPUs (Intel Xeon).", "Together these used 2.0 vCPU-hours."]}}